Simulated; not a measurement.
{"formula": "Rh4Zn2AlSn", "space_group": "P4/mmm", "property": "orbital make-up of the electronic states", "method": {"name": "r²SCAN, with Löwdin's projections of the states", "program": "our DFT code", "known_error": "In our tests on 61 crystals, our DFT code and VASP agreed within 0.05 eV on a centre and 1 point on a share nine times in ten, but another choice of orbitals often changes a share by 10 to 60% of itself, and typically moves a centre by 0.1 eV, or by 0.3 for an early metal's d and 0.7 for a metal's p."}, "notes": ["Our DFT code projects the states on free atoms' orbitals, made orthogonal by Löwdin's method, and our own script averages over energy, so counts and shares are approximate.", "A shell's centre is the mean energy of the middle 80% of its filled states, over all its element's atoms, and its marks are the means around their 10% and 90% points. Its count includes its share of the bonds, so a formally empty shell has one too.", "In our tests against measurement (in arXiv:1505.05245 and arXiv:2007.11150), r²SCAN put the d states of Zn and Cd 1.6 to 3.2 eV too high.", "Energies are from the Fermi level, and states are counted down to −12 eV, or −17 for Zn 3d, Al 3p, Sn 5s and Sn 5p. A shell may have gaps between its marks, so its centre is a mean and needn't be a level. Weight in a distant band can pull a mark far out, and the centre too.", "Densities of states are of both spins, and are converged to about 5%, except beside narrow peaks and in dips. Those at the Fermi level are averaged over about 0.1 eV, so beside a steep edge they take in its tail.", "The rest of the states lies in shells that aren't named, such as most elements' outer s, or in no orbital, as between the atoms. Most metals' empty p shells aren't projected on, so their neighbours' counts and shares take in part of that weight.", "These states are calculated without spin–orbit coupling, which would split Sn 5p."], "structure": {"cell": {"a": 4.298, "c": 6.091}, "sites": [["Rh", "4i", 0, 0.5, 0.2583], ["Zn", "1a", 0, 0, 0], ["Zn", "1d", 0.5, 0.5, 0.5], ["Al", "1b", 0, 0, 0.5], ["Sn", "1c", 0.5, 0.5, 0]], "relaxed_in": "r²SCAN", "starting_structure": "a calculated one from the Open Quantum Materials Database"}, "values": {"filled_shells": {"Rh 4d": {"electrons_per_atom": 8.6, "centre_eV": -2.73, "lower_mark_eV": -5.2, "upper_mark_eV": -1.2}, "Zn 3d": {"electrons_per_atom": 10.0, "centre_eV": -7.43, "lower_mark_eV": -7.7, "upper_mark_eV": -6.5}, "Al 3p": {"electrons_per_atom": 2.3, "centre_eV": -4.09, "lower_mark_eV": -7.1, "upper_mark_eV": -1.4}, "Sn 5s": {"electrons_per_atom": 1.3, "centre_eV": -8.94, "lower_mark_eV": -10.5, "upper_mark_eV": -4.4}, "Sn 5p": {"electrons_per_atom": 2.8, "centre_eV": -4.66, "lower_mark_eV": -7.5, "upper_mark_eV": -1.8}}, "states_at_the_fermi_level_per_eV_per_atom": 0.17, "mean_states_per_eV_per_atom_in_ranges_from_the_fermi_level": {"−1.5 to 0 eV": 0.58, "−0.3 to 0 eV": 0.2, "0 to 0.3 eV": 0.16, "0 to 1.5 eV": 0.37}, "shares_at_the_fermi_level_percent": {"Rh 4d": 64, "Sn 5p": 10, "Al 3p": 8, "Sn 5s": 1, "Zn 3d": 1, "the rest": 16}, "states_at_the_fermi_level_per_eV_per_atom_of_its_element": {"Rh 4d": 0.21, "Zn 3d": 0.008, "Al 3p": 0.1, "Sn 5s": 0.019, "Sn 5p": 0.13}}, "ground_state": {"method": "r²SCAN", "program": "our DFT code", "energy_above_hull_meV_per_atom": 6, "magnetic_order": "none"}, "notes_on_the_results": {"notes": ["Within 1.5 eV of the Fermi level the density of states, per eV and atom and averaged over about 0.1 eV, is highest (1.63) at the lower end of that range. Within 1.5 eV of the Fermi level it is lowest (0.15) at +0.05 eV."]}, "run_times": {"this_property": ["Our DFT code, r²SCAN single point with density of states (8 atoms, 384 k-points, 2,475-point k-mesh for the density of states): 42 s on 4 vCPUs (AMD EPYC)."]}}